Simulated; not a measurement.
{"formula": "Sc2MgRh2", "space_group": "P4/mbm", "property": "relaxed structure and formation energy", "method": {"name": "r²SCAN", "program": "dft", "known_error": "On alloys and other crystals with few anions or none in our tests, it missed measured formation enthalpies by 0.05 eV per atom and volumes by 1.5% on average. Its competing phases and elements may have used any of our builds. Put on one zero, their energies agreed within 0.13 meV per atom in nine of ten, but about one magnetic run in fifty ended in another state."}, "notes": ["A learned potential took the relaxation's first steps, and DFT finished it. No distortion of lower symmetry was looked for, except any that an order of spins or orbitals brings, so the crystal may be unstable against one.", "The hull is built from a list of measured and predicted phases of these elements, in the same method. Most of those were relaxed by a learned potential and then loosely by DFT, which in a few left the potential's cell as it was.", "In our tests the cohesive energies of 22 transition metals missed by 0.4 eV per atom on average, and a compound carries its elements' errors in proportion.", "The states at the Fermi level are averaged over about 0.1 eV.", "The formation energy is relative to hcp Sc (ferromagnetic in r²SCAN, unlike the real metal; the moments lower that metal by about 40 meV per Sc atom), hcp Mg and fcc Rh.", "Our list of phases has no other structure of this formula, so none was compared."], "structure": {"cell": {"a": 7.524, "c": 3.188}, "sites": [["Sc", "4g", 0.1521, 0.6521, 0], ["Mg", "2b", 0, 0, 0.5], ["Rh", "4h", 0.3541, 0.8541, 0.5]], "relaxed_in": "r²SCAN", "before_relaxation": {"source": "a calculated one from the Alexandria database", "space_group": "P4/mbm", "cell": {"a": 7.597, "c": 3.178}, "sites": [["Sc", "4g", 0.1517, 0.6517, 0], ["Mg", "2b", 0, 0, 0.5], ["Rh", "4h", 0.3542, 0.8542, 0.5]]}}, "values": {"formation_energy_eV_per_atom": -0.765, "energy_above_hull_meV_per_atom": 95, "cohesive_energy_eV_per_atom": 4.89, "band_gap_eV": 0.0, "states_at_fermi_level_per_eV_per_atom": 0.35, "unenhanced_sommerfeld_coefficient_mJ_per_K2_per_mol_of_atoms": 0.83, "density_g_per_cm3": 5.89, "volume_Å3_per_atom": 18.05, "magnetic_order": "none", "dimensions_of_bonding": 3, "is_polar": false, "nearest_neighbours_Å": {"Sc–Rh": 2.68, "Mg–Rh": 2.88}, "neighbours": {"Sc": "6 Rh (2 at 2.68 and 4 at 2.75 Å), 3 Sc (2 at 3.19 and 1 at 3.24 Å) and 4 Mg at 3.27 Å", "Mg": "4 Rh at 2.88 Å, 2 Mg at 3.19 Å and 8 Sc at 3.27 Å", "Rh": "6 Sc (2 at 2.68 and 4 at 2.75 Å), 2 Mg at 2.88 Å and 3 Rh (1 at 3.11 and 2 at 3.19 Å)"}, "lowest_mixture_of_other_formulas": [{"formula": "ScRh", "space_group": "Pm-3m", "share_of_atoms": 0.8, "formation_energy_eV_per_atom": -1.075, "structure_is_from": "the Materials Project"}, {"formula": "Mg", "share_of_atoms": 0.2}], "energy_above_that_mixture_meV_per_atom": 95}, "notes_on_the_results": {"notes": ["No lower state came from starting with parallel spins."]}, "run_times": {"relaxation_and_ground_state": ["The learned potential PET-MAD, first guess at the structure, which DFT may not use (10 atoms): 15 s on 4 vCPUs (AMD EPYC).", "r²SCAN single point, 5 runs (10 atoms): from 12 s (192 k-points, light settings) to 25 s (500 k-points) on 4 vCPUs, summing to 87 s.", "r²SCAN relaxation (10 atoms, 216 k-points, 5 steps): 42 s on 4 vCPUs (Intel Xeon).", "r²SCAN single point with band energies (10 atoms, 252 k-points, bands at 148 k-points): 7 s on 16 vCPUs (AMD EPYC).", "Together these used 11 vCPU-minutes."]}}